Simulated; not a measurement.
{"formula": "Cs3SrSn2Br9", "space_group": "P-3m1", "property": "orbital make-up of the electronic states", "method": {"name": "r²SCAN+rVV10, with Löwdin's projections of the states", "program": "our DFT code", "known_error": "In our tests on 61 crystals, our DFT code and VASP agreed within 0.05 eV on a centre and 1 point on a share nine times in ten, but another choice of orbitals often changes a share by 10 to 60% of itself, and typically moves a centre by 0.1 eV, or by 0.3 for an early metal's d and 0.7 for a metal's p."}, "notes": ["Our DFT code projects the states on free atoms' orbitals, made orthogonal by Löwdin's method, and our own script averages over energy, so counts and shares are approximate.", "A shell's centre is the mean energy of the middle 80% of its filled states, over all its element's atoms, and its marks are the means around their 10% and 90% points. Its count includes its share of the bonds, so a formally empty shell has one too.", "Energies are from the valence-band top, and states are counted down to −17 eV. A shell may have gaps between its marks, so its centre is a mean and needn't be a level. Weight in a distant band can pull a mark far out, and the centre too.", "The shares of the highest filled and the lowest empty state are means over any states that are degenerate with them. Those within 0.3 eV can differ, since a flatter band nearby can outweigh that state.", "The rest of the states lies in shells that aren't named, such as most elements' outer s, or in no orbital, as between the atoms. Most metals' empty p shells aren't projected on, so their neighbours' counts and shares take in part of that weight.", "The empty d shell of Sr is projected on for the shares, and not for the counts.", "The empty d shell of Cs isn't projected on, so the other atoms' shares take in part of that weight.", "The d shell of Sr is wide enough to take in part of the neighbours' states, so its weight in the filled states can be too high.", "These states are calculated without spin–orbit coupling, which would split Br 4p, Cs 5p and Sn 5p.", "The remaining notes are on the crystal's structure and ground state.", "The gap of a halide in r²SCAN+rVV10 is typically 25 to 35% too narrow, by our tests.", "With spin–orbit coupling a gap in r²SCAN+rVV10 is usually too narrow, so it needn't be nearer the real one than the gap without."], "structure": {"cell": {"a": 8.253, "c": 10.11}, "sites": [["Cs", "1a", 0, 0, 0], ["Cs", "2d", "1/3", "2/3", 0.3311], ["Sr", "1b", 0, 0, 0.5], ["Sn", "2d", "1/3", "2/3", 0.8376], ["Br", "3e", 0.5, 0, 0], ["Br", "6i", 0.1686, 0.8314, 0.6692]], "relaxed_in": "r²SCAN+rVV10", "starting_structure": "a calculated one from the Alexandria database"}, "values": {"filled_shells": {"Cs 5p": {"electrons_per_atom": 6.0, "centre_eV": -8.67, "lower_mark_eV": -8.7, "upper_mark_eV": -8.6}, "Sn 5s": {"electrons_per_atom": 1.9, "centre_eV": -5.47, "lower_mark_eV": -8.7, "upper_mark_eV": -0.6}, "Sn 5p": {"electrons_per_atom": 1.5, "centre_eV": null, "lower_mark_eV": null, "upper_mark_eV": -2.7}, "Br 4p": {"electrons_per_atom": 5.6, "centre_eV": -2.87, "lower_mark_eV": -4.3, "upper_mark_eV": -2.1}}, "shares_within_0.3_eV_of_the_valence_band_top_percent": {"Br 4p": 55, "Sn 5s": 35, "Sn 5p": 5, "Sr 4d": 1, "the rest": 5}, "shares_within_0.3_eV_of_the_conduction_band_bottom_percent": {"Sn 5p": 71, "Br 4p": 8, "Sr 4d": 2, "the rest": 18}, "shares_of_the_highest_filled_state_percent": {"Br 4p": 57, "Sn 5s": 36, "Sn 5p": 4, "the rest": 3}, "shares_of_the_lowest_empty_state_percent": {"Sn 5p": 69, "Br 4p": 4, "Sr 4d": 2, "the rest": 24}}, "ground_state": {"method": "r²SCAN+rVV10", "program": "our DFT code", "energy_above_hull_meV_per_atom": 34, "magnetic_order": "none"}, "notes_on_the_results": {"notes": ["Part of Sn 5p lies far down, among the s bands, which pull its lower mark down to −15.1 eV, and can pull its centre too, which comes out at −5.55 eV, so neither is given as a value.", "The highest energy at which Cs 5p holds most of the states is −8.61 eV, and the next band begins 0.65 eV above that."]}, "run_times": {"this_property": ["Our DFT code, r²SCAN+rVV10 single point with density of states, 2 runs (15 atoms, 48 k-points, 384-point k-mesh for the density of states): 17 to 25 s each on 16 vCPUs.", "Of these, the runs added for the analysis of the shells (methods run: r²SCAN+rVV10) used 4.5 vCPU-minutes.", "Of these, the runs added for the analysis of the band edges (methods run: r²SCAN+rVV10) used 6.7 vCPU-minutes.", "A calculation may also rest on runs that weren't added for it."]}}